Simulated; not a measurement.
{"title": "First ligand exchange, on α-cristobalite SiO₂(101) with 4.9 single silanols per nm²: Ta(NtBu)(NEtMe)₃ binds at O–H and loses NEtMe as HNEtMe", "sort": "first ligand exchange", "process": "Steps of this sort occur in a precursor's half-cycle of atomic layer deposition. These molecules and this surface are one of many combinations that were calculated for comparison, and need not be a working process.", "equation": "O–H* + Ta(NtBu)(NEtMe)₃ → O–Ta(NtBu)(NEtMe)₂* + HNEtMe", "notation": "A star marks what is bound to the surface. NtBu is tert-butylimido and NEtMe is ethylmethylamido.", "surface": "α-cristobalite SiO₂(101) with 4.9 single silanols per nm²", "molecules": ["Ta(NtBu)(NEtMe)₃, (tert-butylimido)tris(ethylmethylamido)tantalum (TBTEMT)", "HNEtMe, ethylmethylamine"], "series": [{"series": "on several surfaces: Ta(NtBu)(NEtMe)₃ binds at X–H and loses NEtMe as HNEtMe", "what_changes": "the surface", "here": "α-cristobalite SiO₂(101) with 4.9 single silanols per nm²"}, {"series": "on α-cristobalite SiO₂(101) with 4.9 single silanols per nm²: Ta(NtBu)L₃ binds at O–H and loses L as HL", "what_changes": "the ligand L", "here": "NEtMe"}], "method": {"slab": "The slab was cut from the bulk crystal, with two sheets of tetrahedra. Its lowest layers are held at the bulk's places, and their cut bonds are capped with H. Its top was annealed with the learned potential PET-MAD-S 1.6, and r²SCAN+rVV10 then chose among several forms. The cell has r²SCAN+rVV10's own lattice constants. For this record DFT relaxed all but the 40 held atoms of the slab's 112 (Si₃₂H₁₆O₆₄), in a periodic cell of 12.86 by 12.86 Å at 99° (1.63 nm²) that is 30 Å high. Any DFT that went into making the slab beforehand, as for its lattice constants, was done in our DFT code, another plane-wave PAW code.", "dft": "Plane-wave PAW DFT in VASP 6.6.1, with a cutoff of 500 eV, the Γ point alone, Gaussian smearing of 0.01 eV and a dipole correction. Each gas is one molecule in a box, at the same cutoff. The PAW datasets are VASP's C_GW_new, H_GW, N_GW_new, O_GW_new, Si and Ta_sv_GW, whose projectors are applied in real space on slabs. Structures were converged on r²SCAN+rVV10's own forces, to 0.03 eV/Å unless a doubt says otherwise, by our optimiser, in which a learned potential only chooses the next point. Each energy is then a single point from a fresh start, with its total moment held at a whole number. Where a closed shell on a slab had orbitals that polarise easily, or a narrow gap, a start with opposed moments was tried too, and a triplet if that won, if the gap was narrow or, in r²SCAN+rVV10, if one atom had filled and empty levels close together. A molecule with a small gap was tried at other total moments. Other methods began from r²SCAN+rVV10's moments, and on a slab kept an open shell's total. The lowest state is given, and that search can miss a lower one. The values in HSE06-D3(BJ), rev-vdW-DF2 and RPBE are such single points on r²SCAN+rVV10's structures, and not those methods' own minima or saddles. RPBE has no dispersion term, so can put a state that dispersion binds, as it does a large adsorbed molecule, far too high. Short launches in RPBE start each run, seed its spins, and print the charges of r²SCAN+rVV10's orbitals, which they then hold still. Their energies and forces, of which VASP can warn, aren't used.", "search": "Paths were searched with the potential PET-MAD (PET-MAD-S 1.6, learned from r²SCAN without spin), with D3(BJ) added. From 16 choices of reacting atoms it relaxed 224 poses with the bonds half made, tried to climb from 32 of them to saddles, and drove the bonds from 20 other starts, and found 38 paths, repeats included. The choices were of these sorts: at an OH bonded to one Si, with that group's own hydrogen; at an OH bonded to one Si, with the proton of a neighbour, an OH bonded to one Si; at an OH bonded to one Si, with that group's own hydrogen, from a start that also touches an OH bonded to one Si. A second learned potential made 183 further searches for saddles and relaxed 200 poses of the adsorbed gas. The path that is given began as the second potential's proposal. 3 of the lowest paths were then tried in DFT. The record gives one that runs downhill from the gas if there is one, and otherwise the lowest, preferring those without side reactions. A lower path, or another reaction altogether, may exist. Any barrier between the gas and the path's start wasn't searched for in DFT.", "clusters": "A value “on a cluster” is the slab's in HSE06-D3(BJ), plus the named method's less HSE06-D3(BJ)'s on C13H37N4OSiTa, which is cut from each structure around the reacting atoms, with H on its 3 cut bonds. A gas is its own cluster. Those runs are PySCF's, all-electron and scalar-relativistic (X2C), with density fitting and no counterpoise correction. The functionals are in x2c-TZVPPall with added diffuse functions, and the VV10 and rVV10 terms are evaluated on densities that were converged without them. Whatever the cluster leaves out, such as most of a molecule's binding by dispersion, stays the hybrid's. As a test of the cut, the change from r²SCAN+rVV10 to HSE06-D3(BJ) in the reaction energy differs by 0.13 eV between cluster and slab, or 9% of that value. In six other cases, ωB97M-V's values on a cluster lay a mean 0.07 eV (6%) from its values on the whole slab in our DFT code, mostly binding more, and 0.19 eV (25%) for one adsorption."}, "known_errors": ["This sort of step missed our check against measurements. Against 4 measured apparent activation energies, of silanes with silica's OH and of water with Al–CH₃, with zero-point terms added, r²SCAN+rVV10 was off by 0.27 eV on average (31% of their mean size), and too low in 2. On the same structures the error was 0.26 eV (30%) in HSE06-D3(BJ), 0.28 eV (33%) in rev-vdW-DF2, 0.48 eV (56%) in RPBE. Of 5 differences over 0.3 eV between those cases, r²SCAN+rVV10 had the right sign in 3, and was off by 0.45 eV (55%) on average. One reference was measured in supercritical CO₂, and one is our slope through two measured rates. No barrier of a metal precursor, or on a nitride, was checked. As a rough test of energies, one molecule's ligand exchanges in r²SCAN+rVV10 released this share of a whole cycle's measured heat, which includes the film's condensation: 72% for Al₂O₃. These checks, and any counts of repeated searches, are from calculations in our DFT code, another code. On our DFT code's structures for 81 cases, VASP's barriers and energies differed from that code's by a mean 0.016 eV in r²SCAN+rVV10 (1.4% of their mean size), by 0.009 eV or less in HSE06-D3(BJ) and RPBE (under 1%), and by 0.031 eV in rev-vdW-DF2 (3%). In the 38 quickest of 64 cases that were repeated whole, r²SCAN+rVV10's values differed by a median 0.013 eV (1%). But three of those searches ended with another path or site, and had values up to fourfold, or 1.5 eV, apart.", "In 97 random steps of this kind, searched with one potential, a second search with twice the tries found a path more than 0.1 eV lower, or one with no barrier, in 16, where barriers averaged 0.9 eV. Three slower ones hadn't ended, and neither search can find a mechanism that wasn't among its routes.", "In our DFT code, a finer k-mesh moved barriers and reaction energies by under 0.01 eV on average (under 1%), and by 0.17 eV at most.", "Energies are electronic ones, extrapolated to no smearing, with no zero-point, thermal or entropy terms and no spin–orbit coupling. They hold for this slab and coverage, and the slab's size wasn't varied for this case."], "reacting_bonds": {"site_and_mechanism": "at an OH bonded to one Si, with that group's own hydrogen", "bonds_to_form": ["H109–N142", "Ta113–O105"], "bonds_to_break": ["O105–H109"], "bonds_free_to_break_or_stay": ["Ta113–N142"]}, "outcome": "No barrier was found along this path. DFT followed it downhill to the reacted state. It starts 0.38 eV below the reactants apart, with the gas's nearest atom 2.4 Å from one of the surface's. The gas can also stay whole, as the adsorbed complex, and the barrier from that is unknown. The path's largest rise is from the path's end to the products apart.", "values": [{"quantity": "barrier from the path's start to its end", "definition": "No saddle was found, in r²SCAN+rVV10. The other methods didn't test that.", "eV": {"r²SCAN+rVV10": 0.0}}, {"quantity": "largest rise", "definition": "Each method's own largest rise from one state to a later one, between the reactants and the products, among the states that it calculated, but for the adsorbed complex. In r²SCAN+rVV10 it's from the path's end to the products apart.", "eV": {"r²SCAN+rVV10": 0.49, "HSE06-D3(BJ)": 0.36, "rev-vdW-DF2": 0.38, "RPBE": 0.17, "ωB97M-V on a cluster": 0.48}, "agreement": "The slab's 3 methods with dispersion span 0.13 eV, or 27% of r²SCAN+rVV10's value."}, {"quantity": "adsorption energy", "definition": "The energy of the adsorbed complex less that of the reactants apart. It's negative where the gas binds, before it reacts. Only places near the reacting sites were searched.", "eV": {"r²SCAN+rVV10": -1.2, "HSE06-D3(BJ)": -1.29, "rev-vdW-DF2": -1.12, "RPBE": 0.19, "ωB97M-V on a cluster": -1.27}, "agreement": "The slab's 3 methods with dispersion agree on the sign, and span 0.17 eV, or 14% of r²SCAN+rVV10's value. RPBE, without dispersion, has the opposite sign to r²SCAN+rVV10."}, {"quantity": "reaction energy", "definition": "The energy of the products apart less that of the reactants apart. It's negative where the step releases energy. The surface after was relaxed from this path's end, and may not be in its lowest form.", "eV": {"r²SCAN+rVV10": -1.45, "HSE06-D3(BJ)": -1.56, "rev-vdW-DF2": -1.35, "RPBE": -0.82, "ωB97M-V on a cluster": -1.57}, "agreement": "The slab's 3 methods with dispersion agree on the sign, and span 0.21 eV, or 14% of r²SCAN+rVV10's value. RPBE, without dispersion, has the same sign as r²SCAN+rVV10."}, {"quantity": "reaction energy to the lowest product found", "definition": "The same equation's energy, to the lowest product of a separate search over sites and conformers, which a learned potential proposed and DFT relaxed. No path to that product was calculated. This case's series take this value. Its route or site, before it relaxed: at an OH bonded to one Si, with that group's own hydrogen, from a start that also touches an OH bonded to one Si. In it O98 is bonded to H102 and Si74; O105 is bonded to Si81 and Ta113; Ta113 is bonded to N118, O105, N154 and N130.", "eV": {"r²SCAN+rVV10": -1.67, "HSE06-D3(BJ)": -1.79, "rev-vdW-DF2": -1.56, "RPBE": -0.91}, "agreement": "The slab's 3 methods with dispersion agree on the sign, and span 0.23 eV, or 14% of r²SCAN+rVV10's value. RPBE, without dispersion, has the same sign as r²SCAN+rVV10."}, {"quantity": "reaction energy before anything leaves", "definition": "The energy of the path's end less that of the reactants apart.", "eV": {"r²SCAN+rVV10": -1.94, "HSE06-D3(BJ)": -1.93, "rev-vdW-DF2": -1.73, "RPBE": 0.17, "ωB97M-V on a cluster": -2.05}, "agreement": "The slab's 3 methods with dispersion agree on the sign, and span 0.21 eV, or 11% of r²SCAN+rVV10's value. RPBE, without dispersion, has the opposite sign to r²SCAN+rVV10."}, {"quantity": "desorption energy of what leaves", "definition": "The energy of the products apart less that of the path's end. It includes the surface's relaxation afterwards, and no barrier to it was searched for.", "eV": {"r²SCAN+rVV10": 0.49, "HSE06-D3(BJ)": 0.36, "rev-vdW-DF2": 0.38, "RPBE": -0.99, "ωB97M-V on a cluster": 0.48}, "agreement": "The slab's 3 methods with dispersion agree on the sign, and span 0.13 eV, or 27% of r²SCAN+rVV10's value. RPBE, without dispersion, has the opposite sign to r²SCAN+rVV10."}], "notes": ["HSE06-D3(BJ)'s exact exchange is on VASP's coarser grid (PRECFOCK = Fast). "], "states": {"about": "All of these are r²SCAN+rVV10's, unless a key names another method. An atom's number is its place in the cell, and a bonded neighbour is any atom within about 1.3 times the sum of the covalent radii, which at a saddle can be a mere contact. Energies count from the surface before the step, with any arriving gas far away. Stiff vibrations are the harmonic ones above 1300 cm⁻¹, of the atoms around the reacting bonds alone. A slab's gap and edges are those of the whole thin slab at its k-points, surface states and underside included, so they aren't the material's own. Where a molecule has no bound empty level, its LUMO is a state of its box. The dipole is the whole cell's, and is positive where its positive end is on top. Bader's charges are from VASP's smooth valence density, in basins that critic2 found, and in tests lay up to 0.23 e from those of our DFT code (about 6% of Si's, and 10% of H's). ", "in_order": [{"state": "the surface before the step", "is": "a minimum", "lengths_Å": {"O105–H109": 0.96}, "stiff_vibrations_per_cm": [3772], "bonded_neighbours_Å": {"O105": "H109 0.96, Si81 1.63", "H109": "O105 0.96"}, "bader_charges_e": {"O105": -1.48, "H109": 0.69}, "gap_eV": {"r²SCAN+rVV10": 6.71, "HSE06-D3(BJ)": 7.76}, "band_edges_from_the_vacuum_eV": {"r²SCAN+rVV10": {"highest_filled": -8.31, "lowest_empty": -1.6}, "HSE06-D3(BJ)": {"highest_filled": -9.2, "lowest_empty": -1.44}}, "dipole_e_Å": -0.1}, {"state": "the arriving gas", "is": "a molecule of TaC₁₃H₃₃N₄", "lengths_Å": {"Ta113–N142": 2.02}, "bonded_neighbours_Å": {"Ta113": "N118 1.79, N130 1.98, N154 1.99, N142 2.02", "N142": "C141 1.45, C143 1.46, Ta113 2.02"}, "bader_charges_e": {"Ta113": 2.43, "N142": -1.3}, "homo_lumo_gap_eV": {"r²SCAN+rVV10": 4.15, "HSE06-D3(BJ)": 4.85}}, {"state": "the adsorbed complex", "is": "a minimum off the path, the lowest that was found with the gas whole, which may lie at another site", "energy_eV": -1.2, "lengths_Å": {"Ta113–N142": 1.99, "N130–H102": 1.67, "Ta113–H102": 2.86}, "bonded_neighbours_Å": {"H102": "O98 1.02", "Ta113": "N118 1.78, N154 1.99, N142 1.99, N130 2.04", "N130": "C131 1.47, C129 1.47, Ta113 2.04", "N142": "C143 1.46, C141 1.46, Ta113 1.99"}, "bader_charges_e": {"H102": 0.66, "Ta113": 2.41, "N130": -1.29, "N142": -1.28, "sum over the atoms from the gas": 0.1}, "gap_eV": {"r²SCAN+rVV10": 3.83, "HSE06-D3(BJ)": 4.61}, "dipole_e_Å": 0.4}, {"state": "the path's start", "is": "no minimum, but the point from which DFT's free relaxation began, as the potential's search placed it", "energy_eV": -0.38, "lengths_Å": {"H109–N142": 2.4, "Ta113–O105": 4.7, "O105–H109": 0.97, "Ta113–N142": 2.06}}, {"state": "the path's end", "is": "a minimum", "energy_eV": -1.94, "lengths_Å": {"H109–N142": 1.02, "Ta113–O105": 2.18, "O105–H109": 2.28, "Ta113–N142": 2.27}, "bonded_neighbours_Å": {"O105": "Si81 1.59, Ta113 2.18", "H109": "N142 1.02", "Ta113": "N118 1.81, N130 1.98, N154 2.02, N142 2.27, O105 2.18", "N142": "H109 1.02, C143 1.48, C141 1.48, Ta113 2.27"}, "bader_charges_e": {"O105": -1.54, "H109": 0.46, "Ta113": 2.5, "N142": -1.2}, "gap_eV": {"r²SCAN+rVV10": 3.63, "HSE06-D3(BJ)": 4.4}, "dipole_e_Å": 0.26}, {"state": "the surface after the step", "is": "a minimum", "lengths_Å": {"Ta113–O105": 1.94}, "bonded_neighbours_Å": {"O105": "Si81 1.60, Ta113 1.94", "Ta113": "N118 1.78, N130 1.95, N154 2.05, O105 1.94"}, "bader_charges_e": {"O105": -1.46, "Ta113": 2.49}, "gap_eV": {"r²SCAN+rVV10": 4.47, "HSE06-D3(BJ)": 5.22}, "band_edges_from_the_vacuum_eV": {"r²SCAN+rVV10": {"highest_filled": -5.51, "lowest_empty": -1.05}, "HSE06-D3(BJ)": {"highest_filled": -6.13, "lowest_empty": -0.91}}, "dipole_e_Å": 0.47}, {"state": "the leaving gas", "is": "a molecule of C₃H₉N", "lengths_Å": {"H109–N142": 1.02}, "bonded_neighbours_Å": {"H109": "N142 1.02", "N142": "H109 1.02, C143 1.45, C141 1.46"}, "bader_charges_e": {"H109": 0.39, "N142": -1.13}, "homo_lumo_gap_eV": {"r²SCAN+rVV10": 5.1, "HSE06-D3(BJ)": 5.57}}]}, "structures": {"about": "Positions in Å of the reacting groups and the atoms that hold them, with the vacuum along +z. The slab is periodic in its plane, so two bonded atoms may be printed a cell apart. The minima and saddles are r²SCAN+rVV10's.", "the path's start": "Si81 5.11 12.24 12.84; O105 4.88 11.53 14.29; H109 5.33 11.81 15.11; Ta113 5.43 13.10 18.69; C114 7.98 14.26 21.55; C115 7.06 13.04 21.46; C116 7.90 11.76 21.48; C117 6.10 13.04 22.66; N118 6.30 13.11 20.24; H119 8.68 14.28 20.70; H120 8.57 14.24 22.47; H121 7.39 15.18 21.54; H122 8.49 11.69 22.40; H123 8.59 11.74 20.63; H124 7.26 10.88 21.41; H125 5.44 12.17 22.62; H126 6.66 13.01 23.60; H127 5.49 13.94 22.65; C128 5.39 16.85 19.59; C129 6.26 16.09 18.59; N130 5.58 14.95 17.99; C131 4.71 15.30 16.88; H132 5.09 16.18 20.41; H133 4.48 17.24 19.13; H134 5.94 17.69 20.02; H135 7.15 15.72 19.10; H136 6.59 16.77 17.80; H137 5.29 15.73 16.05; H138 3.93 16.03 17.16; H139 4.20 14.42 16.49; C140 5.34 9.77 18.10; C141 6.57 10.48 17.56; N142 6.34 11.90 17.28; C143 7.56 12.47 16.70; H144 5.55 8.71 18.26; H145 4.50 9.84 17.40; H146 5.01 10.19 19.05; H147 7.39 10.37 18.29; H148 6.91 9.98 16.65; H149 7.82 11.98 15.75; H150 7.43 13.54 16.51; H151 8.43 12.36 17.38; C152 2.92 11.12 21.07; C153 2.96 12.52 20.47; N154 3.57 12.58 19.14; C155 2.65 12.21 18.07; H156 2.45 11.15 22.05; H157 2.37 10.42 20.45; H158 3.94 10.74 21.20; H159 3.53 13.18 21.13; H160 1.94 12.93 20.41; H161 1.79 12.89 18.02; H162 3.16 12.23 17.10; H163 2.27 11.19 18.20", "the path's end": "Si81 5.08 12.16 12.89; O105 5.00 11.49 14.32; H109 7.18 10.94 14.68; Ta113 5.40 12.00 16.40; C114 7.80 13.23 19.41; C115 6.65 12.21 19.39; C116 7.18 10.85 19.87; C117 5.57 12.67 20.38; N118 6.08 12.13 18.07; H119 8.58 12.94 18.70; H120 8.25 13.29 20.40; H121 7.44 14.22 19.13; H122 7.50 10.92 20.91; H123 8.04 10.52 19.28; H124 6.40 10.09 19.80; H125 4.78 11.92 20.47; H126 6.01 12.83 21.38; H127 5.12 13.61 20.05; C128 5.14 15.78 17.71; C129 5.89 15.02 16.62; N130 5.14 13.92 16.02; C131 4.01 14.40 15.23; H132 4.80 15.08 18.48; H133 4.28 16.32 17.32; H134 5.80 16.51 18.19; H135 6.82 14.61 17.03; H136 6.18 15.72 15.82; H137 4.35 15.01 14.38; H138 3.32 15.00 15.82; H139 3.45 13.55 14.83; C140 7.05 9.11 16.65; C141 8.03 10.24 16.40; N142 7.40 11.31 15.60; C143 8.34 12.44 15.41; H144 7.53 8.31 17.22; H145 6.69 8.67 15.71; H146 6.19 9.46 17.24; H147 8.34 10.70 17.34; H148 8.92 9.87 15.88; H149 9.26 12.10 14.94; H150 7.87 13.21 14.79; H151 8.58 12.87 16.39; C152 3.31 9.84 19.02; C153 3.08 11.09 18.18; N154 3.68 11.04 16.84; C155 3.01 10.06 16.01; H156 2.88 9.96 20.02; H157 2.85 8.95 18.57; H158 4.38 9.65 19.12; H159 3.48 11.96 18.70; H160 1.99 11.25 18.07; H161 1.91 10.16 16.11; H162 3.31 10.18 14.97; H163 3.23 9.02 16.29"}, "run_times": ["search for the step's paths with the learned potential PET-MAD and D3(BJ) (163 atoms): 12,318 s on 16 vCPUs (AMD EPYC).", "first guesses at the step's saddles with the learned potential PET-MAD and D3(BJ) (163 atoms): 1,211 s on 16 vCPUs (AMD EPYC).", "searches for saddles and their ends with a learned potential, and not DFT, 3 runs (163 atoms): 33 to 285 s each on one shared H100.", "relaxations with a learned potential, and not DFT, 2 runs (150 to 163 atoms): 41 to 47 s each on one shared H100.", "checks of the proposed structures with the learned potential PET-MAD and D3(BJ), 2 runs (163 atoms): 91 to 403 s each on 8 vCPUs (Intel Xeon).", "search for the lowest product with the learned potential PET-MAD and D3(BJ) (163 atoms): 1,278 s on 16 vCPUs (AMD EPYC).", "single points of a molecule or a capped cluster in HSE06-D3(BJ), ωB97M-V, r²SCAN+rVV10, in a triple-zeta basis, in PySCF, 2 runs (6 to 13 atoms): 18 to 41 s each on 8 vCPUs (AMD EPYC).", "single points of a molecule or a capped cluster in HSE06-D3(BJ), ωB97M-V, r²SCAN+rVV10, in a triple-zeta basis, in PySCF, in which at least one calculation stopped for want of memory (51 atoms): 327 s on 16 vCPUs (AMD EPYC).", "single points of a molecule or a capped cluster in HSE06-D3(BJ), ωB97M-V, r²SCAN+rVV10, in a triple-zeta basis, in PySCF, 3 runs (51 to 57 atoms): 603 to 802 s each on 32 vCPUs (AMD EPYC, Intel Xeon).", "single points of a molecule or a capped cluster in HSE06-D3(BJ), ωB97M-V, r²SCAN+rVV10, in a triple-zeta basis, in PySCF (44 atoms): 624 s on 16 vCPUs (AMD EPYC)."]}